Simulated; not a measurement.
{"series": "Guests on O's site in ZrO2 (P2_1/c)", "what_changes": "the guest", "about": "These values are gathered from the members' own records, and the series may have further members that aren't given here. A pair of members is compared in the methods that have both. The methods disagree on it if two put it in opposite orders, each by more than any stated margin, and it's otherwise too close to tell if one is within that margin. Signs are counted likewise. A percentage is null where the mean size is within the margin. Agreement between methods doesn't show that they're right.", "quantities": [{"quantity": "the donor level, at which it stops being positive, in eV below the conduction-band bottom", "methods_and_checks": ["Each member is one guest atom in a supercell at one k-point, corrected for the cell's size, and usually by a larger cell in r²SCAN, which in narrow gaps has four. With VASP its structures were searched for in PBEsol and relaxed in r²SCAN, with rVV10 where that is named. The hybrids HSE06 and DD-RSH-CAM, in our DFT code, start mainly from those and from each other's, and r²SCAN's levels are set against HSE06's band edges, so the three aren't independent. Spin–orbit coupling is left out. Where an element has several sites, members may be on different ones. A value that isn't settled is left out, and the members' own records have further doubts. On 104 measured levels r²SCAN was 14% of the gap off on average, which passed our mark. It missed on 3d metals on a site and in Ge. On 105 measured levels HSE06 was 13% of the gap off on average, which passed our mark. It missed on 3d metals on a site, on interstitials and in Ge. On 98 measured levels DD-RSH-CAM was 16% of the gap off on average, which passed our mark. It missed on 3d metals on a site, on interstitials, in Ge, on single acceptors, on interstitial hydrogen and on 3d metals. The tests of the method as it's run here weren't blind: the calculation, and our rules for which values count, were refined after results on those cases had been seen, though nothing was fitted to them. In earlier blind tests against measurement, all three passed our mark on hydrogen and missed it on single donors, and r²SCAN passed it on 3d metals and missed it on single acceptors. A level in the gap is never negative, so the tally of signs says nothing here."], "members": [{"member": "H", "note": "It rests on a trapped carrier's orbital in r²SCAN.", "r²SCAN": 0.59, "HSE06": 0.39, "DD-RSH-CAM": 0.73}, {"member": "B", "note": "It is (+1/−1) in HSE06 and DD-RSH-CAM.", "r²SCAN": 0.9, "HSE06": 0.8, "DD-RSH-CAM": 1.1}, {"member": "F", "note": "It rests on a trapped carrier's orbital in r²SCAN.", "r²SCAN": 0.4, "HSE06": 0.16, "DD-RSH-CAM": 0.48}, {"member": "Si", "note": "It is (+2/0) in each method.", "r²SCAN": 1.03, "HSE06": 0.95, "DD-RSH-CAM": 1.24}, {"member": "P", "note": "It is (+1/−1) in each method.", "r²SCAN": 1.83, "HSE06": 1.76, "DD-RSH-CAM": 2.1}, {"member": "S", "note": "It is (+2/0) in each method. It was also given starting structures that our other runs suggested, which other members may have lacked.", "r²SCAN": 3.17, "HSE06": 3.11, "DD-RSH-CAM": 3.46}, {"member": "Cl", "note": "It is (+1/−1) in HSE06 and DD-RSH-CAM. It rests on a trapped carrier's orbital in r²SCAN. It was also given starting structures that our other runs suggested, which other members may have lacked.", "r²SCAN": 0.4, "HSE06": 0.31, "DD-RSH-CAM": 0.63}, {"member": "As", "note": "It is (+1/−1) in each method.", "r²SCAN": 1.79, "HSE06": 1.73, "DD-RSH-CAM": 2.07}, {"member": "Se", "note": "It is (+2/0) in each method. It was also given starting structures that our other runs suggested, which other members may have lacked.", "r²SCAN": 2.94, "HSE06": 2.89, "DD-RSH-CAM": 3.24}], "agreement": {"margin": 0.05, "all methods": {"on_each_member's_sign": {"agree": 9, "disagree": 0}, "on_each_pair's_order": {"agree": 34, "disagree": 0, "too_close_to_tell": 2}}, "HSE06 against r²SCAN": {"on_each_member's_sign": {"agree": 9, "disagree": 0}, "on_each_pair's_order": {"agree": 34, "disagree": 0, "too_close_to_tell": 2}, "mean_difference": -0.106, "mean_absolute_difference_as_percent_of_the_mean_size": 7.3, "mean_absolute_difference_in_changes_between_members_as_percent_of_their_mean_size": 5.8}, "DD-RSH-CAM against r²SCAN": {"on_each_member's_sign": {"agree": 9, "disagree": 0}, "on_each_pair's_order": {"agree": 34, "disagree": 0, "too_close_to_tell": 2}, "mean_difference": 0.222, "mean_absolute_difference_as_percent_of_the_mean_size": 15.3, "mean_absolute_difference_in_changes_between_members_as_percent_of_their_mean_size": 7.0}}}, {"quantity": "the acceptor level, at which it turns negative, in eV above the valence-band top", "methods_and_checks": ["Each member is one guest atom in a supercell at one k-point, corrected for the cell's size, and usually by a larger cell in r²SCAN, which in narrow gaps has four. With VASP its structures were searched for in PBEsol and relaxed in r²SCAN, with rVV10 where that is named. The hybrids HSE06 and DD-RSH-CAM, in our DFT code, start mainly from those and from each other's, and r²SCAN's levels are set against HSE06's band edges, so the three aren't independent. Spin–orbit coupling is left out. Where an element has several sites, members may be on different ones. A value that isn't settled is left out, and the members' own records have further doubts. On 104 measured levels r²SCAN was 14% of the gap off on average, which passed our mark. It missed on 3d metals on a site and in Ge. On 105 measured levels HSE06 was 13% of the gap off on average, which passed our mark. It missed on 3d metals on a site, on interstitials and in Ge. On 98 measured levels DD-RSH-CAM was 16% of the gap off on average, which passed our mark. It missed on 3d metals on a site, on interstitials, in Ge, on single acceptors, on interstitial hydrogen and on 3d metals. The tests of the method as it's run here weren't blind: the calculation, and our rules for which values count, were refined after results on those cases had been seen, though nothing was fitted to them. In earlier blind tests against measurement, all three passed our mark on hydrogen and missed it on single donors, and r²SCAN passed it on 3d metals and missed it on single acceptors. A level in the gap is never negative, so the tally of signs says nothing here."], "members": [{"member": "H", "note": "It isn't settled in r²SCAN.", "HSE06": 5.12, "DD-RSH-CAM": 5.85}, {"member": "B", "note": "It is (+1/−1) in HSE06 and DD-RSH-CAM.", "r²SCAN": 4.35, "HSE06": 4.49, "DD-RSH-CAM": 5.23}, {"member": "N", "note": "It was also given starting structures that our other runs suggested, which other members may have lacked.", "r²SCAN": 2.04, "HSE06": 2.05, "DD-RSH-CAM": 2.8}, {"member": "F", "note": "None is counted, though there may be one, in each method."}, {"member": "Si", "note": "It is (0/−2) in each method.", "r²SCAN": 4.51, "HSE06": 4.62, "DD-RSH-CAM": 5.32}, {"member": "P", "note": "It is (+1/−1) in each method.", "r²SCAN": 3.38, "HSE06": 3.52, "DD-RSH-CAM": 4.23}, {"member": "S", "note": "It is (0/−2) in r²SCAN. It was also given starting structures that our other runs suggested, which other members may have lacked.", "r²SCAN": 5.16, "HSE06": 5.1, "DD-RSH-CAM": 5.81}, {"member": "Cl", "note": "It is (+1/−1) in HSE06 and DD-RSH-CAM. None is counted, though there may be one, in r²SCAN. It was also given starting structures that our other runs suggested, which other members may have lacked.", "HSE06": 4.98, "DD-RSH-CAM": 5.7}, {"member": "As", "note": "It is (+1/−1) in each method.", "r²SCAN": 3.42, "HSE06": 3.56, "DD-RSH-CAM": 4.26}, {"member": "Se", "note": "It is (0/−2) in r²SCAN. It was also given starting structures that our other runs suggested, which other members may have lacked.", "r²SCAN": 5.17, "HSE06": 5.04, "DD-RSH-CAM": 5.75}], "agreement": {"margin": 0.05, "all methods": {"on_each_member's_sign": {"agree": 9, "disagree": 0}, "on_each_pair's_order": {"agree": 32, "disagree": 0, "too_close_to_tell": 4}}, "DD-RSH-CAM against HSE06": {"on_each_member's_sign": {"agree": 9, "disagree": 0}, "on_each_pair's_order": {"agree": 33, "disagree": 0, "too_close_to_tell": 3}, "mean_difference": 0.719, "mean_absolute_difference_as_percent_of_the_mean_size": 16.8, "mean_absolute_difference_in_changes_between_members_as_percent_of_their_mean_size": 1.8}, "r²SCAN against HSE06": {"on_each_member's_sign": {"agree": 7, "disagree": 0}, "on_each_pair's_order": {"agree": 19, "disagree": 0, "too_close_to_tell": 2}, "mean_difference": -0.05, "mean_absolute_difference_as_percent_of_the_mean_size": 2.6, "mean_absolute_difference_in_changes_between_members_as_percent_of_their_mean_size": 10.1}}}, {"quantity": "formation energy from the elements at 0 K, with the Fermi level in mid-gap, in eV", "methods_and_checks": ["The guest comes from its element at 0 K, and any atom that it replaces returns to its own, so no compound limits their chemical potentials. The Fermi level is in the middle of HSE06's gap, and each method has its own lowest charge there. The elements have r²SCAN's structures and magnetic orders in each method, but for weak moments and moves worth under 0.05 eV, and any change that r²SCAN found in a larger supercell is added in each. Unless it's noted otherwise, the r²SCAN and rev-vdW-DF2 values are VASP's, shifted by our DFT code's difference from it on single points in r²SCAN. The HSE06 value comes from the same code and supercells as its levels, with no dispersion forces. The rev-vdW-DF2 value comes from single points in VASP on r²SCAN's structures and spins, at each charge within 0.5 eV of the lowest in r²SCAN. HSE06's and rev-vdW-DF2's formation energies haven't been checked against measurements."], "members": [{"member": "H", "r²SCAN": 3.67, "HSE06": 3.46, "rev-vdW-DF2": 3.74}, {"member": "B", "note": "The shift of VASP's values is 0.28 eV downwards.", "r²SCAN": 3.66, "HSE06": 3.14, "rev-vdW-DF2": 4.22}, {"member": "N", "note": "It was also given starting structures that our other runs suggested, which other members may have lacked.", "r²SCAN": 4.95, "rev-vdW-DF2": 4.76}, {"member": "F", "r²SCAN": -1.21, "HSE06": -1.24, "rev-vdW-DF2": -0.92}, {"member": "Si", "note": "The charge in mid-gap is +6 in r²SCAN, +6 in HSE06, +4 in rev-vdW-DF2. The shift of VASP's values is 0.35 eV downwards.", "r²SCAN": 4.56, "HSE06": 4.08, "rev-vdW-DF2": 5.25}, {"member": "P", "note": "The charge in mid-gap is +3 in r²SCAN, +5 in HSE06, +3 in rev-vdW-DF2.", "r²SCAN": 6.56, "HSE06": 6.08, "rev-vdW-DF2": 6.63}, {"member": "S", "note": "It was also given starting structures that our other runs suggested, which other members may have lacked.", "r²SCAN": 4.92, "HSE06": 4.82, "rev-vdW-DF2": 4.74}, {"member": "Cl", "note": "It was also given starting structures that our other runs suggested, which other members may have lacked.", "r²SCAN": 3.3, "HSE06": 3.31, "rev-vdW-DF2": 3.21}, {"member": "As", "note": "The charge in mid-gap is +3 in r²SCAN, +3 in HSE06, +1 in rev-vdW-DF2.", "r²SCAN": 7.69, "HSE06": 7.35, "rev-vdW-DF2": 7.56}, {"member": "Se", "note": "It was also given starting structures that our other runs suggested, which other members may have lacked.", "r²SCAN": 6.31, "HSE06": 6.18, "rev-vdW-DF2": 6.15}], "agreement": {"margin": 0.1, "all methods": {"on_each_member's_sign": {"agree": 10, "disagree": 0}, "on_each_pair's_order": {"agree": 39, "disagree": 4, "too_close_to_tell": 2}}, "rev-vdW-DF2 against r²SCAN": {"on_each_member's_sign": {"agree": 10, "disagree": 0}, "on_each_pair's_order": {"agree": 41, "disagree": 2, "too_close_to_tell": 2}, "mean_difference": 0.093, "mean_absolute_difference_as_percent_of_the_mean_size": 5.2, "mean_absolute_difference_in_changes_between_members_as_percent_of_their_mean_size": 13.4}, "HSE06 against r²SCAN": {"on_each_member's_sign": {"agree": 9, "disagree": 0}, "on_each_pair's_order": {"agree": 33, "disagree": 1, "too_close_to_tell": 2}, "mean_difference": -0.253, "mean_absolute_difference_as_percent_of_the_mean_size": 5.5, "mean_absolute_difference_in_changes_between_members_as_percent_of_their_mean_size": 8.5}}}, {"quantity": "its charge with the Fermi level in mid-gap", "methods_and_checks": ["Each member is one guest atom in a supercell at one k-point, corrected for the cell's size, and usually by a larger cell in r²SCAN, which in narrow gaps has four. With VASP its structures were searched for in PBEsol and relaxed in r²SCAN, with rVV10 where that is named. The hybrids HSE06 and DD-RSH-CAM, in our DFT code, start mainly from those and from each other's, and r²SCAN's levels are set against HSE06's band edges, so the three aren't independent. Spin–orbit coupling is left out. Where an element has several sites, members may be on different ones. A value that isn't settled is left out, and the members' own records have further doubts. On 104 measured levels r²SCAN was 14% of the gap off on average, which passed our mark. It missed on 3d metals on a site and in Ge. On 105 measured levels HSE06 was 13% of the gap off on average, which passed our mark. It missed on 3d metals on a site, on interstitials and in Ge. On 98 measured levels DD-RSH-CAM was 16% of the gap off on average, which passed our mark. It missed on 3d metals on a site, on interstitials, in Ge, on single acceptors, on interstitial hydrogen and on 3d metals. The tests of the method as it's run here weren't blind: the calculation, and our rules for which values count, were refined after results on those cases had been seen, though nothing was fitted to them. In earlier blind tests against measurement, all three passed our mark on hydrogen and missed it on single donors, and r²SCAN passed it on 3d metals and missed it on single acceptors. In the tallies, a charge of 0 or two equal charges count as too close to tell."], "members": [{"member": "H", "r²SCAN": 1.0, "HSE06": 1.0, "DD-RSH-CAM": 1.0}, {"member": "B", "r²SCAN": 5.0, "HSE06": 5.0, "DD-RSH-CAM": 5.0}, {"member": "N", "note": "It was also given starting structures that our other runs suggested, which other members may have lacked.", "r²SCAN": -1.0}, {"member": "F", "r²SCAN": 1.0, "HSE06": 1.0, "DD-RSH-CAM": 1.0}, {"member": "Si", "r²SCAN": 6.0, "HSE06": 6.0, "DD-RSH-CAM": 6.0}, {"member": "P", "r²SCAN": 3.0, "HSE06": 5.0, "DD-RSH-CAM": 5.0}, {"member": "S", "note": "It was also given starting structures that our other runs suggested, which other members may have lacked.", "r²SCAN": 0.0, "HSE06": 0.0, "DD-RSH-CAM": 0.0}, {"member": "Cl", "note": "It was also given starting structures that our other runs suggested, which other members may have lacked.", "r²SCAN": 1.0, "HSE06": 1.0, "DD-RSH-CAM": 1.0}, {"member": "As", "r²SCAN": 3.0, "HSE06": 3.0, "DD-RSH-CAM": 3.0}, {"member": "Se", "note": "It was also given starting structures that our other runs suggested, which other members may have lacked.", "r²SCAN": 0.0, "HSE06": 0.0, "DD-RSH-CAM": 0.0}], "agreement": {"all methods": {"on_each_member's_sign": {"agree": 7, "disagree": 0, "too_close_to_tell": 2}, "on_each_pair's_order": {"agree": 30, "disagree": 0, "too_close_to_tell": 6}}, "HSE06 against r²SCAN": {"on_each_member's_sign": {"agree": 7, "disagree": 0, "too_close_to_tell": 2}, "on_each_pair's_order": {"agree": 30, "disagree": 0, "too_close_to_tell": 6}, "mean_difference": 0.222, "mean_absolute_difference_as_percent_of_the_mean_size": 10.0, "mean_absolute_difference_in_changes_between_members_as_percent_of_their_mean_size": 17.8}, "DD-RSH-CAM against r²SCAN": {"on_each_member's_sign": {"agree": 7, "disagree": 0, "too_close_to_tell": 2}, "on_each_pair's_order": {"agree": 30, "disagree": 0, "too_close_to_tell": 6}, "mean_difference": 0.222, "mean_absolute_difference_as_percent_of_the_mean_size": 10.0, "mean_absolute_difference_in_changes_between_members_as_percent_of_their_mean_size": 17.8}}}, {"quantity": "the distance from the guest to its nearest atom at that charge, in Å", "methods_and_checks": ["It is VASP's, in the first supercell, after a search in PBEsol, and wasn't checked against measurement. Each functional relaxes from the last one's structure, and stops once it's predicted to gain under 8 meV more (16 in r²SCAN, after its first step), so distances may be a few hundredths of an Å off its own minimum, or still the last one's."], "members": [{"member": "H", "r²SCAN": 2.14}, {"member": "B"}, {"member": "N", "note": "It was also given starting structures that our other runs suggested, which other members may have lacked.", "r²SCAN": 2.0}, {"member": "F", "r²SCAN": 2.17}, {"member": "Si"}, {"member": "P"}, {"member": "S", "note": "It was also given starting structures that our other runs suggested, which other members may have lacked.", "r²SCAN": 2.4}, {"member": "Cl", "note": "It was also given starting structures that our other runs suggested, which other members may have lacked.", "r²SCAN": 2.43}, {"member": "As", "r²SCAN": 1.83}, {"member": "Se", "note": "It was also given starting structures that our other runs suggested, which other members may have lacked.", "r²SCAN": 2.47}]}]}